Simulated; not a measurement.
{"formula": "Pt2InSe3", "space_group": "P-3m1", "property": "orbital make-up of the electronic states", "method": {"name": "r²SCAN, with Löwdin's projections of the states", "program": "our DFT code", "known_error": "In our tests on 61 crystals, our DFT code and VASP agreed within 0.05 eV on a centre and 1 point on a share nine times in ten, but another choice of orbitals often changes a share by 10 to 60% of itself, and typically moves a centre by 0.1 eV, or by 0.3 for an early metal's d and 0.7 for a metal's p."}, "notes": ["Our DFT code projects the states on free atoms' orbitals, made orthogonal by Löwdin's method, and our own script averages over energy, so counts and shares are approximate.", "A shell's centre is the mean energy of the middle 80% of its filled states, over all its element's atoms, and its marks are the means around their 10% and 90% points. Its count includes its share of the bonds, so a formally empty shell has one too.", "Energies are from the Fermi level, and states are counted down to −12 eV, or −17 for In 5s, In 5p and Se 4p. A shell may have gaps between its marks, so its centre is a mean and needn't be a level. Weight in a distant band can pull a mark far out, and the centre too.", "Densities of states are of both spins, and are converged to about 5%, except beside narrow peaks and in dips. Those at the Fermi level are averaged over about 0.1 eV, so beside a steep edge they take in its tail.", "The rest of the states lies in shells that aren't named, such as most elements' outer s, or in no orbital, as between the atoms. Most metals' empty p shells aren't projected on, so their neighbours' counts and shares take in part of that weight.", "These states are calculated without spin–orbit coupling, which would split In 5p, Pt 5d and Se 4p."], "values": {"filled_shells": {"Pt 5d": {"electrons_per_atom": 8.7, "centre_eV": -4.21, "lower_mark_eV": -6.3, "upper_mark_eV": -2.4}, "In 5s": {"electrons_per_atom": 1.6, "centre_eV": -4.9, "lower_mark_eV": -7.7, "upper_mark_eV": -0.9}, "In 5p": {"electrons_per_atom": 1.4, "centre_eV": null, "lower_mark_eV": null, "upper_mark_eV": -1.3}, "Se 4p": {"electrons_per_atom": 4.3, "centre_eV": -4.44, "lower_mark_eV": -7.1, "upper_mark_eV": -1.8}}, "states_at_the_fermi_level_per_eV_per_atom": 0.23, "mean_states_per_eV_per_atom_in_ranges_from_the_fermi_level": {"−1.5 to 0 eV": 0.18, "−0.3 to 0 eV": 0.14, "0 to 0.3 eV": 0.43, "0 to 1.5 eV": 0.51}, "shares_at_the_fermi_level_percent": {"Se 4p": 34, "Pt 5d": 28, "In 5p": 19, "In 5s": 8, "the rest": 12}, "states_at_the_fermi_level_per_eV_per_atom_of_its_element": {"Pt 5d": 0.2, "In 5s": 0.11, "In 5p": 0.27, "Se 4p": 0.16}}, "structure": {"cell": {"a": 7.531, "c": 5.299}, "sites": [["Pt", "1a", 0, 0, 0], ["Pt", "3e", 0.5, 0, 0], ["In", "2d", "1/3", "2/3", 0.3423], ["Se", "6i", 0.1715, 0.8285, 0.7626]], "relaxed_in": "r²SCAN", "starting_structure": "a calculated one, made by putting other elements into a structure from the Materials Project or the Crystallography Open Database and relaxing it with the learned potential PET-OMat"}, "ground_state": {"method": "r²SCAN", "program": "our DFT code", "energy_above_hull_meV_per_atom": 13, "magnetic_order": "none"}, "notes_on_the_results": {"notes": ["Part of In 5p lies far down, among the s bands, which pull its lower mark down to −14.2 eV, and can pull its centre too, which comes out at −5.19 eV, so neither is given as a value.", "Within 1.5 eV of the Fermi level the density of states, per eV and atom and averaged over about 0.1 eV, is highest (0.63) at +1.00 eV. It stays above half of that from +0.03 to +1.48 eV. Within 1.5 eV of the Fermi level it is lowest (0.088) at −1.05 eV."]}, "run_times": {"this_property": ["Our DFT code, r²SCAN single point with density of states (12 atoms, 252 k-points, 1,300-point k-mesh for the density of states): 27 s on 16 vCPUs (AMD EPYC)."]}}